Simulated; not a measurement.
{"formula": "Ca8Ag2Sn", "space_group": "C2/m", "property": "orbital make-up of the electronic states", "method": {"name": "r²SCAN, with Löwdin's projections of the states", "program": "our DFT code", "known_error": "In our tests on 61 crystals, our DFT code and VASP agreed within 0.05 eV on a centre and 1 point on a share nine times in ten, but another choice of orbitals often changes a share by 10 to 60% of itself, and typically moves a centre by 0.1 eV, or by 0.3 for an early metal's d and 0.7 for a metal's p."}, "notes": ["Our DFT code projects the states on free atoms' orbitals, made orthogonal by Löwdin's method, and our own script averages over energy, so counts and shares are approximate.", "A shell's centre is the mean energy of the middle 80% of its filled states, over all its element's atoms, and its marks are the means around their 10% and 90% points. Its count includes its share of the bonds, so a formally empty shell has one too.", "Energies are from the Fermi level, and states are counted down to −12 eV, or −17 for Sn 5s and Sn 5p. A shell may have gaps between its marks, so its centre is a mean and needn't be a level. Weight in a distant band can pull a mark far out, and the centre too.", "Densities of states are of both spins, and are converged to about 5%, except beside narrow peaks and in dips. Those at the Fermi level are averaged over about 0.1 eV, so beside a steep edge they take in its tail.", "The rest of the states lies in shells that aren't named, such as most elements' outer s, or in no orbital, as between the atoms. Most metals' empty p shells aren't projected on, so their neighbours' counts and shares take in part of that weight.", "The empty d shell of Ca is projected on for the shares, and not for the counts.", "The d shell of Ca is wide enough to take in part of the neighbours' states, so its weight at the Fermi level can be too high.", "These states are calculated without spin–orbit coupling, which would split Sn 5p."], "structure": {"cell": {"a": 9.405, "b": 14.101, "c": 5.668, "beta": 105.01}, "sites": [["Ca", "4g", 0, 0.2362, 0], ["Ca", "4i", 0.3742, 0, 0.1876], ["Ca", "8j", 0.1962, 0.1283, 0.5864], ["Ag", "4h", 0, 0.3158, 0.5], ["Sn", "2a", 0, 0, 0]], "relaxed_in": "r²SCAN", "starting_structure": "a calculated one from the Alexandria database"}, "values": {"filled_shells": {"Ag 4d": {"electrons_per_atom": 9.9, "centre_eV": -5.17, "lower_mark_eV": -5.3, "upper_mark_eV": -5.1}, "Sn 5s": {"electrons_per_atom": 1.8, "centre_eV": -7.1, "lower_mark_eV": -7.3, "upper_mark_eV": -4.4}, "Sn 5p": {"electrons_per_atom": 4.4, "centre_eV": -1.76, "lower_mark_eV": -2.7, "upper_mark_eV": -0.6}}, "states_at_the_fermi_level_per_eV_per_atom": 0.57, "mean_states_per_eV_per_atom_in_ranges_from_the_fermi_level": {"−1.5 to 0 eV": 0.57, "−0.3 to 0 eV": 0.59, "0 to 0.3 eV": 0.61, "0 to 1.5 eV": 1.03}, "shares_at_the_fermi_level_percent": {"Ca 3d": 61, "Sn 5p": 5, "Ag 4d": 1, "the rest": 33}, "states_at_the_fermi_level_per_eV_per_atom_of_its_element": {"Ca 3d": 0.48, "Ag 4d": 0.022, "Sn 5s": 0.01, "Sn 5p": 0.3}}, "ground_state": {"method": "r²SCAN", "program": "our DFT code", "energy_above_hull_meV_per_atom": 89, "magnetic_order": "none"}, "notes_on_the_results": {"notes": ["Within 1.5 eV of the Fermi level the density of states, per eV and atom and averaged over about 0.1 eV, is highest (1.39) at +1.25 eV. Within 1.5 eV of the Fermi level it is lowest (0.46) at −1.15 eV."]}, "run_times": {"this_property": ["Our DFT code, r²SCAN single point with density of states, 2 runs (11 atoms, 175 k-points, 972-point k-mesh for the density of states): 41 to 49 s each on 16 vCPUs (AMD EPYC).", "Of these, the runs added for the analysis of the shells (methods run: r²SCAN) used 11 vCPU-minutes.", "Of these, the runs added for the analysis of the Fermi level (methods run: r²SCAN) used 13 vCPU-minutes.", "A calculation may also rest on runs that weren't added for it."]}}